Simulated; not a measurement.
{"series": "elimination from an adsorbed fragment, as the face changes (reaction: SiH₂CH₃* → SiH* + CH₄(g); crystal: Si; cover of the other sites: H; site's atoms: Ge and Ge)", "what_changes": "the face", "about": "These values are gathered from the members' own records, and the series may have further members that aren't given here. A pair of members is compared in the methods that have both. The methods disagree on it if two put it in opposite orders, each by more than any stated margin, and it's otherwise too close to tell if one is within that margin. Signs are counted likewise. A percentage is null where the mean size is within the margin. Agreement between methods doesn't show that they're right.", "quantities": [{"quantity": "the barrier from the lowest earlier minimum on the surface to the saddle, in eV", "methods_and_checks": ["Plane-wave PAW DFT on slabs in the DFT code, with no zero-point terms. A learned potential proposed the structures, r²SCAN+rVV10 converged them, and any other method is a single point on those. This sort of step hasn't been checked against measurements. Where 17 of our saddles' energies from the gas were set against experiments, mostly for small molecules on silicon and metals, r²SCAN+rVV10 was off by 0.38 eV on average (70% of their mean size), and too low in 16. On the same structures the error was 0.30 eV (55%) in rev-vdW-DF2, 0.28 eV (51%) in RPBE. RPBE has no dispersion term, so can put a state that dispersion binds, as it does a large adsorbed molecule, far too high. The methods' agreement is therefore also counted without it. A value “on a cluster” is a hybrid's on the slab, corrected to the named method on a cluster that is cut from it, and so isn't independent of that hybrid's."], "members": [{"member": "(001)-2×1, at the two atoms of one dimer (Ge–SiH₂CH₃ and Ge–H)", "r²SCAN+rVV10": 2.78, "CCSD(T) on a cluster": 2.92, "HSE06-D3(BJ)": 2.83, "rev-vdW-DF2": 2.61, "RPBE": 2.69, "ωB97M-V": 2.96}, {"member": "(110), at two bonded surface atoms (Ge–SiH₂CH₃ and Ge–H)", "r²SCAN+rVV10": 2.76, "CCSD(T) on a cluster": 2.93, "HSE06-D3(BJ)": 2.82, "rev-vdW-DF2": 2.58, "RPBE": 2.62, "ωB97M-V": 2.95}], "agreement": {"margin": 0.03, "all methods but CCSD(T) on a cluster and RPBE": {"on_each_member's_sign": {"agree": 2, "disagree": 0}, "on_each_pair's_order": {"agree": 0, "disagree": 0, "too_close_to_tell": 1}}, "all methods": {"on_each_member's_sign": {"agree": 2, "disagree": 0}, "on_each_pair's_order": {"agree": 0, "disagree": 0, "too_close_to_tell": 1}}, "HSE06-D3(BJ) against r²SCAN+rVV10": {"on_each_member's_sign": {"agree": 2, "disagree": 0}, "on_each_pair's_order": {"agree": 0, "disagree": 0, "too_close_to_tell": 1}, "mean_difference": 0.055, "mean_absolute_difference_as_percent_of_the_mean_size": 2.0, "mean_absolute_difference_in_changes_between_members_as_percent_of_their_mean_size": null}, "rev-vdW-DF2 against r²SCAN+rVV10": {"on_each_member's_sign": {"agree": 2, "disagree": 0}, "on_each_pair's_order": {"agree": 0, "disagree": 0, "too_close_to_tell": 1}, "mean_difference": -0.175, "mean_absolute_difference_as_percent_of_the_mean_size": 6.3, "mean_absolute_difference_in_changes_between_members_as_percent_of_their_mean_size": null}, "ωB97M-V against r²SCAN+rVV10": {"on_each_member's_sign": {"agree": 2, "disagree": 0}, "on_each_pair's_order": {"agree": 0, "disagree": 0, "too_close_to_tell": 1}, "mean_difference": 0.185, "mean_absolute_difference_as_percent_of_the_mean_size": 6.7, "mean_absolute_difference_in_changes_between_members_as_percent_of_their_mean_size": null}, "CCSD(T) on a cluster against r²SCAN+rVV10": {"on_each_member's_sign": {"agree": 2, "disagree": 0}, "on_each_pair's_order": {"agree": 0, "disagree": 0, "too_close_to_tell": 1}, "mean_difference": 0.155, "mean_absolute_difference_as_percent_of_the_mean_size": 5.6, "mean_absolute_difference_in_changes_between_members_as_percent_of_their_mean_size": null}, "RPBE against r²SCAN+rVV10": {"on_each_member's_sign": {"agree": 2, "disagree": 0}, "on_each_pair's_order": {"agree": 0, "disagree": 0, "too_close_to_tell": 1}, "mean_difference": -0.115, "mean_absolute_difference_as_percent_of_the_mean_size": 4.2, "mean_absolute_difference_in_changes_between_members_as_percent_of_their_mean_size": null}}}, {"quantity": "the largest rise on the whole way from the reactants to the products, any desorption included, in eV", "methods_and_checks": ["Plane-wave PAW DFT on slabs in the DFT code, with no zero-point terms. A learned potential proposed the structures, r²SCAN+rVV10 converged them, and any other method is a single point on those. This sort of step hasn't been checked against measurements. Where 17 of our saddles' energies from the gas were set against experiments, mostly for small molecules on silicon and metals, r²SCAN+rVV10 was off by 0.38 eV on average (70% of their mean size), and too low in 16. On the same structures the error was 0.30 eV (55%) in rev-vdW-DF2, 0.28 eV (51%) in RPBE. RPBE has no dispersion term, so can put a state that dispersion binds, as it does a large adsorbed molecule, far too high. The methods' agreement is therefore also counted without it. A value “on a cluster” is a hybrid's on the slab, corrected to the named method on a cluster that is cut from it, and so isn't independent of that hybrid's."], "members": [{"member": "(001)-2×1, at the two atoms of one dimer (Ge–SiH₂CH₃ and Ge–H)", "r²SCAN+rVV10": 2.78, "CCSD(T) on a cluster": 2.92, "HSE06-D3(BJ)": 2.83, "rev-vdW-DF2": 2.61, "RPBE": 2.69, "ωB97M-V": 2.96}, {"member": "(110), at two bonded surface atoms (Ge–SiH₂CH₃ and Ge–H)", "r²SCAN+rVV10": 2.76, "CCSD(T) on a cluster": 2.93, "HSE06-D3(BJ)": 2.82, "rev-vdW-DF2": 2.58, "RPBE": 2.62, "ωB97M-V": 2.95}], "agreement": {"margin": 0.03, "all methods but CCSD(T) on a cluster and RPBE": {"on_each_member's_sign": {"agree": 2, "disagree": 0}, "on_each_pair's_order": {"agree": 0, "disagree": 0, "too_close_to_tell": 1}}, "all methods": {"on_each_member's_sign": {"agree": 2, "disagree": 0}, "on_each_pair's_order": {"agree": 0, "disagree": 0, "too_close_to_tell": 1}}, "HSE06-D3(BJ) against r²SCAN+rVV10": {"on_each_member's_sign": {"agree": 2, "disagree": 0}, "on_each_pair's_order": {"agree": 0, "disagree": 0, "too_close_to_tell": 1}, "mean_difference": 0.055, "mean_absolute_difference_as_percent_of_the_mean_size": 2.0, "mean_absolute_difference_in_changes_between_members_as_percent_of_their_mean_size": null}, "rev-vdW-DF2 against r²SCAN+rVV10": {"on_each_member's_sign": {"agree": 2, "disagree": 0}, "on_each_pair's_order": {"agree": 0, "disagree": 0, "too_close_to_tell": 1}, "mean_difference": -0.175, "mean_absolute_difference_as_percent_of_the_mean_size": 6.3, "mean_absolute_difference_in_changes_between_members_as_percent_of_their_mean_size": null}, "ωB97M-V against r²SCAN+rVV10": {"on_each_member's_sign": {"agree": 2, "disagree": 0}, "on_each_pair's_order": {"agree": 0, "disagree": 0, "too_close_to_tell": 1}, "mean_difference": 0.185, "mean_absolute_difference_as_percent_of_the_mean_size": 6.7, "mean_absolute_difference_in_changes_between_members_as_percent_of_their_mean_size": null}, "CCSD(T) on a cluster against r²SCAN+rVV10": {"on_each_member's_sign": {"agree": 2, "disagree": 0}, "on_each_pair's_order": {"agree": 0, "disagree": 0, "too_close_to_tell": 1}, "mean_difference": 0.155, "mean_absolute_difference_as_percent_of_the_mean_size": 5.6, "mean_absolute_difference_in_changes_between_members_as_percent_of_their_mean_size": null}, "RPBE against r²SCAN+rVV10": {"on_each_member's_sign": {"agree": 2, "disagree": 0}, "on_each_pair's_order": {"agree": 0, "disagree": 0, "too_close_to_tell": 1}, "mean_difference": -0.115, "mean_absolute_difference_as_percent_of_the_mean_size": 4.2, "mean_absolute_difference_in_changes_between_members_as_percent_of_their_mean_size": null}}}, {"quantity": "the reaction energy, in eV", "methods_and_checks": ["Plane-wave PAW DFT on slabs in the DFT code, with no zero-point terms. A learned potential proposed the structures, r²SCAN+rVV10 converged them, and any other method is a single point on those. This sort of step hasn't been checked against measurements. Where 17 of our saddles' energies from the gas were set against experiments, mostly for small molecules on silicon and metals, r²SCAN+rVV10 was off by 0.38 eV on average (70% of their mean size), and too low in 16. On the same structures the error was 0.30 eV (55%) in rev-vdW-DF2, 0.28 eV (51%) in RPBE. RPBE has no dispersion term, so can put a state that dispersion binds, as it does a large adsorbed molecule, far too high. The methods' agreement is therefore also counted without it. A value “on a cluster” is a hybrid's on the slab, corrected to the named method on a cluster that is cut from it, and so isn't independent of that hybrid's."], "members": [{"member": "(001)-2×1, at the two atoms of one dimer (Ge–SiH₂CH₃ and Ge–H)", "r²SCAN+rVV10": 1.79, "CCSD(T) on a cluster": 1.85, "HSE06-D3(BJ)": 1.73, "rev-vdW-DF2": 1.58, "RPBE": 1.47, "ωB97M-V": 1.84}, {"member": "(110), at two bonded surface atoms (Ge–SiH₂CH₃ and Ge–H)", "r²SCAN+rVV10": 1.81, "HSE06-D3(BJ)": 1.79, "rev-vdW-DF2": 1.56, "RPBE": 1.35, "ωB97M-V": 1.96}], "agreement": {"margin": 0.03, "all methods but CCSD(T) on a cluster and RPBE": {"on_each_member's_sign": {"agree": 2, "disagree": 0}, "on_each_pair's_order": {"agree": 0, "disagree": 0, "too_close_to_tell": 1}}, "all methods": {"on_each_member's_sign": {"agree": 2, "disagree": 0}, "on_each_pair's_order": {"agree": 0, "disagree": 1}}, "HSE06-D3(BJ) against r²SCAN+rVV10": {"on_each_member's_sign": {"agree": 2, "disagree": 0}, "on_each_pair's_order": {"agree": 0, "disagree": 0, "too_close_to_tell": 1}, "mean_difference": -0.04, "mean_absolute_difference_as_percent_of_the_mean_size": 2.2, "mean_absolute_difference_in_changes_between_members_as_percent_of_their_mean_size": null}, "rev-vdW-DF2 against r²SCAN+rVV10": {"on_each_member's_sign": {"agree": 2, "disagree": 0}, "on_each_pair's_order": {"agree": 0, "disagree": 0, "too_close_to_tell": 1}, "mean_difference": -0.23, "mean_absolute_difference_as_percent_of_the_mean_size": 12.8, "mean_absolute_difference_in_changes_between_members_as_percent_of_their_mean_size": null}, "ωB97M-V against r²SCAN+rVV10": {"on_each_member's_sign": {"agree": 2, "disagree": 0}, "on_each_pair's_order": {"agree": 0, "disagree": 0, "too_close_to_tell": 1}, "mean_difference": 0.1, "mean_absolute_difference_as_percent_of_the_mean_size": 5.6, "mean_absolute_difference_in_changes_between_members_as_percent_of_their_mean_size": null}, "RPBE against r²SCAN+rVV10": {"on_each_member's_sign": {"agree": 2, "disagree": 0}, "on_each_pair's_order": {"agree": 0, "disagree": 0, "too_close_to_tell": 1}, "mean_difference": -0.39, "mean_absolute_difference_as_percent_of_the_mean_size": 21.7, "mean_absolute_difference_in_changes_between_members_as_percent_of_their_mean_size": null}}}]}